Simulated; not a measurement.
{"formula": "La8Co3Ru", "space_group": "Cm", "property": "Bader charges", "method": {"name": "r²SCAN, with Bader's analysis of the density", "program": "our DFT code", "known_error": "In our tests on over 100 crystals, our DFT code's and VASP's mean charges of an element differed by 0.01 e in the median, and by about 0.3 e at most, in perchlorates, where our DFT code's match a calculation with all the electrons."}, "notes": ["Sites are numbered by element in the order of the structure's list, and are given only where an element's atoms differ by 0.05 e or more.", "A Bader charge is not an oxidation state: in a salt it's usually smaller, and in an alloy it also counts how the atoms share the space.", "Our own script averages the atoms' charges, and gives any maximum of the density on a bond between two like atoms of a non-metal or metalloid to those atoms.", "Electrons between the atoms, as in an electride, count as an atom's unless the density has a maximum there.", "The remaining notes are on the crystal's structure and ground state.", "r²SCAN puts the magnetic metals Cr, Fe and Co too low in energy beside many of their compounds, so one that has been made can seem unstable, most of all where that element is among its competing phases."], "structure": {"cell": {"a": 16.787, "b": 5.504, "c": 9.004, "beta": 108.14}, "sites": [["La", "2a", 0, 0, 0], ["La", "2a", 0.1021, 0, 0.6681], ["La", "2a", 0.204, 0, 0.3554], ["La", "2a", 0.3084, 0, 0.0256], ["La", "2a", 0.4244, 0, 0.6754], ["La", "2a", 0.5336, 0, 0.3197], ["La", "2a", 0.7692, 0, 0.7073], ["La", "2a", 0.879, 0, 0.3348], ["Co", "2a", 0.0519, 0, 0.3133], ["Co", "2a", 0.2539, 0, 0.7133], ["Co", "2a", 0.3567, 0, 0.303], ["Ru", "2a", 0.9485, 0, 0.7113]], "relaxed_in": "r²SCAN", "starting_structure": "a calculated one from the Alexandria database"}, "values": {"mean_charges_e": {"La": 0.76, "Co": -1.48, "Ru": -1.67}, "charges_of_unlike_sites_e": {"La1": 0.64, "La2": 0.81, "La3": 0.78, "La4": 0.57, "La5": 1.04, "La6": 0.61, "La7": 0.68, "La8": 0.97, "Co1": -1.5, "Co2": -1.48, "Co3": -1.45}, "mean_basin_volumes_Å3": {"La": 35.6, "Co": 26.3, "Ru": 31.8}}, "ground_state": {"method": "r²SCAN", "program": "our DFT code", "energy_above_hull_meV_per_atom": 145, "magnetic_order": "none"}, "repeats": [{"of": "Bader's analysis", "report": ["The program critic2 divided VASP's r²SCAN density of our DFT code's structure among the atoms by Bader's method.", "Bader charges, in e, as each element's mean: La +0.75, Co −1.46 and Ru −1.66.", "Where an element's atoms differ, their charges by site are: La1 +0.63, La2 +0.81, La3 +0.79, La4 +0.57, La5 +1.01, La6 +0.61, La7 +0.67 and La8 +0.95."]}], "run_times": {"this_property": ["Our DFT code, r²SCAN single point with Bader charges (12 atoms, 225 k-points): 52 s on 16 vCPUs (Intel Xeon)."]}}